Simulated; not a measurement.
{"formula": "V3Rh2Ir", "space_group": "Ima2", "property": "Mössbauer parameters", "of": {"nucleus": "193Ir"}, "method": {"name": "r²SCAN", "program": "dft", "known_error": "These runs use the DFT code's usual PAW data, as the ground state did."}, "notes": ["The hyperfine field rests on the calculated magnetic order, leaves out its orbital and dipolar parts, which can be as large, and isn't given as a value. It has hardly been tested at this nucleus, and may be several times off.", "Spin–orbit coupling is left out, which can move the gradients at and beside Ir. In our tests it moved some heavy elements' by next to nothing, and Bi's in Bi₂Se₃ by over half.", "The gradients are those of the magnetic state, whose order, uneven filling of the orbitals or slight distortion can give a site a gradient or an asymmetry that the structure's symmetry forbids.", "The remaining notes are on the crystal's structure and ground state.", "r²SCAN can give a metal moments that are too large, or that the real one lacks, and can choose the wrong order."], "caution": "The crystal's structure or ground state is in some doubt; see the notes after the results.", "structure": {"cell": {"a": 3.99, "b": 11.531, "c": 7.102}, "sites": [["V", "4b", 0.25, 0.0699, 0], ["V", "4b", 0.25, 0.0993, 0.4996], ["V", "4b", 0.25, 0.7218, 0.4987], ["Rh", "4b", 0.25, 0.2488, 0.7493], ["Rh", "4b", 0.25, 0.5834, 0.2184], ["Ir", "4b", 0.25, 0.5846, 0.7814]], "relaxed_in": "r²SCAN", "starting_structure": "a calculated one from the Alexandria database"}, "values": {"sites": {"Ir": {"isomer_shift_mm_per_s": 1.42, "quadrupole_splitting_mm_per_s": 0.63, "Vzz_1e21_V_per_m2": 4.05, "asymmetry": 0.17, "Vzz_axis": "at 58° to its shortest bond (to V)", "contact_hyperfine_field_T": null}}}, "ground_state": {"method": "r²SCAN", "program": "dft", "energy_above_hull_meV_per_atom": 27, "magnetic_order": "ferrimagnetic"}, "notes_on_the_results": {"notes": ["The parameters are for atoms at rest. Velocities are for the γ ray of 73 keV. The splitting has the sign of eQVzz, for the ground level's tabulated quadrupole moment Q of +751 mb (Stone, IAEA, INDC(NDS)-0833, 2021).", "At Ir the calculation gives a contact hyperfine field of −11.2 T, counted as positive along the crystal's net spin moment.", "By Löwdin's projections in the DFT code, Ir's d orbitals hold 7.93 electrons, and dxy + dx²−y² − (dxz + dyz)/2 − dz² is +0.03, with z along the axis of Vzz. These counts move charge from anions to cations, so they compare only between sites with like neighbours, and to about 0.03 electron. A positive imbalance makes Vzz more positive, but uneven p orbitals, which aren't counted, often outweigh it.", "The isomer shift is against Ir metal, from the density at the nucleus by a straight line that is fitted to the measured shifts of 7 sites. So few sites make the known error itself unsure, and five of them are complex ions, which we calculated in salts of our own choice.", "The remaining notes are on the crystal's structure and ground state.", "The crystal's relaxation began in space group Imma with 12 atoms in the primitive cell, and didn't keep that symmetry.", "Against the structure on which the magnetic orders were first compared, the lowest one's relaxation strains the crystal by up to 2.9% and shifts atoms by up to 0.33 Å."]}, "run_times": {"this_property": ["r²SCAN single point with electric field gradients (12 atoms, 1,152 k-points, spin-polarised): 2.1 min on 16 vCPUs (Intel Xeon).", "r²SCAN single point with electric field gradients on a coarser k-mesh as a check (12 atoms, 540 k-points, spin-polarised): 2.3 min on 4 vCPUs (Intel Xeon).", "r²SCAN single point (12 atoms, 640 k-points, spin-polarised): 94 s on 16 vCPUs (AMD EPYC).", "Together these used 68 vCPU-minutes."]}}